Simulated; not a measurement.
{"formula": "YSc7", "space_group": "Immm", "property": "magnetic moments under pressure", "method": {"name": "r²SCAN, from cells of slightly less and more volume with the shape and atoms relaxed, at 0 K", "program": "dft", "known_error": "In our tests of r²SCAN on three strongly magnetic metals, the net moment's fall with pressure was within 12% of the measured one in two of them, but three times too small in YFe₂, and in 29 crystals whose d ln m/d ln V was 1 or more, another meta-GGA found no magnetic order in half, and typically differed by a factor of two in the rest."}, "notes": ["The remaining notes are on the crystal's structure and ground state.", "r²SCAN can give a metal moments that are too large, or that the real one lacks, and can choose the wrong order."], "values": {"log_moment_slope_with_log_volume": 0.56, "hydrostatic_bulk_modulus_GPa": 51.8}, "structure": {"cell": {"a": 3.264, "b": 10.342, "c": 12.35}, "sites": [["Y", "2a", 0, 0, 0], ["Sc", "2d", 0.5, 0, 0.5], ["Sc", "4j", 0.5, 0, 0.2435], ["Sc", "8l", 0, 0.2275, 0.3684]], "relaxed_in": "r²SCAN", "starting_structure": "a calculated one from the Alexandria database"}, "ground_state": {"method": "r²SCAN", "program": "dft", "energy_above_hull_meV_per_atom": 51, "magnetic_order": "antiferromagnetic"}, "notes_on_the_results": {"notes": ["With 2% less and more volume (steps of 0.02 in ln V), and the shape and atoms relaxed, in the same magnetic order, the pressure changes by +1.07 and −1.00 GPa, which is a bulk modulus of 51.8 GPa. Each 1% of volume changes a by 0.36%, b by 0.31% and c by 0.33%.", "The integral of the spin density's size, which is 0.58 μB per atom, changes by −1.15% when squeezed and by +1.07% when stretched, so d ln m/d ln V is 0.56."]}, "run_times": {"this_property": ["r²SCAN relaxation in a fixed cell, 6 runs (16 atoms, 216 k-points, spin-polarised): from 38 s to 59 s (both of those: 3 steps) on 16 vCPUs (AMD EPYC), summing to 5.0 min."]}}